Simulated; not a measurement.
{"formula": "SrAgSCl", "space_group": "R-3m", "property": "effective masses", "method": {"name": "r²SCAN+rVV10 without spin–orbit coupling or phonons, as the bare bands' conductivity masses, averaged over each edge's carriers at 300 K", "program": "The DFT code and BoltzTraP2 26.3.1", "known_error": "We have no test on bands as narrow as its holes', whose masses depend strongly on the functional, and whose real carriers often hop as small polarons, while in our tests the electrons' masses of 12 semiconductors were 8% off HSE06's."}, "notes": ["A carrier's mass is the harmonic mean over directions.", "The distance to the next band is the least at one k-point, among the states within 0.1 eV of the edge.", "Spin–orbit coupling splits a degenerate valence top, and can make the holes' density-of-states mass lighter.", "The remaining notes are on the crystal's structure and ground state.", "r²SCAN+rVV10 puts Cu's and Ag's filled d levels too high, so such a compound's gap is typically 0.6 to 1.1 eV too narrow, and can close."], "structure": {"cell": {"a": 4.325, "c": 36.793}, "sites": [["Ag", "6c", 0, 0, 0.1895], ["Sr", "6c", 0, 0, 0.4061], ["S", "6c", 0, 0, 0.1177], ["Cl", "6c", 0, 0, 0.2989]], "relaxed_in": "r²SCAN+rVV10", "starting_structure": "a calculated one from the Alexandria database"}, "values": {"electron_mass_mₑ": 0.44, "electron_masses_by_direction_mₑ": {"in the ab plane": 0.37, "along c": 0.71}, "electron_density_of_states_mass_mₑ": 0.44, "effective_density_of_conduction_states_at_300_K_per_cm3": 7.2e+18, "conduction_bottom_at": "Γ", "distance_to_the_next_conduction_band_eV": 0.94, "hole_mass_mₑ": 3.4, "hole_masses_by_direction_mₑ": {"in the ab plane": 2.5, "along c": 13}, "hole_density_of_states_mass_mₑ": 7.3, "effective_density_of_valence_states_at_300_K_per_cm3": 4.9e+20, "valence_top_at": "Γ", "distance_to_the_next_valence_band_eV": 0.0}, "ground_state": {"method": "r²SCAN+rVV10", "program": "dft", "energy_above_hull_meV_per_atom": 43, "magnetic_order": "none"}, "notes_on_the_results": {"notes": ["Two bands meet at the valence top, to within 5 meV."]}, "run_times": {"this_property": ["r²SCAN+rVV10 single point with band energies, 2 runs (8 atoms, 64 k-points): 16 s (bands at 42 k-points) and 19 s (bands at 84 k-points) on 4 vCPUs (Intel Xeon).", "r²SCAN+rVV10 single point with band energies, 3 runs (8 atoms, 64 k-points): from 11 s (bands at 127 k-points) to 26 s (bands at 320 k-points) on 16 vCPUs (Intel Xeon), summing to 54 s.", "BoltzTraP2, band interpolation and Boltzmann transport (8 atoms, 6 bands, 233 irreducible k-points): 5 s on 4 vCPUs (AMD EPYC).", "Together these used 17 vCPU-minutes."]}}